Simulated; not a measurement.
{"material": "amorphous Si₈₀B₂₀ oxynitride with 40% N", "nominal_atomic_percent": {"B": 7.74, "N": 24.52, "O": 36.77, "Si": 30.97}, "how_its_cells_were_made": "The learned potential PET-MAD-S 1.6 cooled 6 melts of about 99 atoms (starting temperature 3900 to 4400 K) at 110 to 120 K/ps, with its pressure corrected to DFT's, to 45% of their starting temperature, and then to 300 K in a few ps. VASP, in r²SCAN+rVV10 without spin, then relaxed each glass's atoms and volume at 0 K. Springs kept the hot anions from pairing. So fast a quench leaves more disorder than a real glass has, and the composition may really crystallise or unmix.", "caution": "Some of these results are doubtful; see the notes after them.", "cell": "Number 5 of 6. One cell's values scatter about the glass's.", "atoms_in_the_cell": {"B": 7, "N": 25, "O": 37, "Si": 32}, "structure": {"method": "A learned potential's quench, last relaxed in r²SCAN+rVV10 by our DFT code.", "cubic_cell_side_angstrom": 10.738, "positions_angstrom": {"B": [[10.35, 5.51, 1.29], [9.67, 3.81, 2.76], [6.11, 1.13, 7.94], [4.27, 0.39, 6.74], [7.88, 8.95, 10.26], [2.76, 5.55, 3.9], [1.71, 6.68, 1.95]], "N": [[8.29, 7.99, 9.12], [3.4, 0.16, 5.62], [10.41, 4.78, 5.41], [6.49, 1.3, 9.12], [9.79, 4.2, 1.38], [3.89, 0.06, 8.09], [1.09, 6.8, 6.71], [7.91, 6.88, 4.73], [8.27, 10.27, 10.3], [8.01, 2.57, 0.03], [1.54, 10.01, 7.54], [1.11, 9.08, 4.91], [2.29, 4.17, 3.64], [5.65, 0.81, 6.64], [1.93, 2.13, 8.31], [10.54, 2.87, 3.4], [6.22, 0.39, 1.31], [2.82, 6.7, 2.92], [1.0, 4.27, 7.64], [4.16, 1.68, 3.13], [8.65, 4.59, 3.47], [1.77, 7.45, 0.71], [4.36, 8.46, 1.26], [0.18, 8.27, 9.21], [9.58, 8.25, 6.49]], "O": [[5.88, 0.29, 4.09], [4.0, 3.89, 1.57], [6.63, 6.07, 8.04], [2.82, 3.87, 10.02], [0.49, 0.19, 3.01], [1.37, 2.58, 5.6], [9.96, 6.5, 0.43], [3.08, 5.8, 5.19], [1.92, 2.13, 1.88], [3.69, 9.51, 3.49], [5.5, 6.77, 5.87], [0.67, 5.8, 2.15], [6.83, 4.69, 1.42], [5.16, 9.89, 10.09], [10.37, 7.01, 4.28], [1.87, 10.55, 9.92], [5.37, 8.37, 7.97], [0.05, 3.28, 9.9], [6.78, 2.61, 2.99], [6.96, 8.41, 0.49], [7.1, 9.33, 5.64], [3.84, 6.22, 7.67], [7.97, 5.14, 9.89], [10.5, 0.46, 5.49], [8.08, 1.04, 5.83], [3.13, 8.4, 9.39], [9.36, 5.82, 7.8], [10.05, 2.15, 7.29], [5.52, 3.95, 10.14], [6.06, 5.03, 3.94], [10.21, 1.56, 1.05], [3.2, 8.27, 6.24], [1.12, 5.67, 9.66], [4.08, 6.11, 10.67], [9.2, 9.41, 4.08], [5.46, 7.57, 3.5], [9.31, 10.39, 7.82]], "Si": [[4.05, 0.23, 4.06], [2.29, 0.59, 8.52], [7.38, 0.91, 10.51], [9.27, 5.78, 4.5], [5.83, 1.36, 2.63], [7.07, 4.04, 10.68], [4.47, 9.4, 8.79], [0.88, 2.66, 7.15], [0.79, 3.68, 4.55], [9.69, 2.9, 0.27], [3.4, 7.55, 0.18], [2.79, 6.7, 6.5], [0.24, 7.77, 5.6], [0.44, 1.66, 2.32], [6.77, 0.17, 5.54], [1.37, 4.03, 9.29], [9.49, 8.79, 8.17], [5.75, 9.47, 0.78], [8.09, 6.29, 8.76], [4.04, 8.01, 2.87], [10.65, 10.15, 4.29], [1.53, 9.22, 9.04], [0.51, 6.98, 10.31], [3.08, 3.02, 2.59], [6.25, 6.55, 4.49], [2.27, 9.6, 6.05], [8.43, 8.46, 5.22], [5.35, 6.83, 7.45], [0.02, 5.42, 7.0], [9.47, 0.79, 6.68], [4.11, 4.46, 0.02], [7.06, 4.24, 2.94]]}}, "density": {"method": "The volume that VASP's r²SCAN+rVV10 gave after the learned potential's quench.", "known_error": "It was 4% from the measured density (root mean square) in 45 oxide glasses and dense films.", "g_per_cm3": 2.57}, "thermal_conductivity": {"method": "Calculated by the harmonic theory of Allen and Feldman, in r²SCAN+rVV10 without spin, by our plane-wave PAW DFT code. That relaxed the cell's atoms again at its volume, to 0.003 eV/Å, and found its force constants by perturbation theory, at 500 eV and Γ. They were interpolated to 4×4×4 wavevectors, with the long-ranged forces of the Born charges. A mode's diffusivity sums its couplings to the others by the heat flux, and we gave that sum's delta function a Gaussian's standard deviation of 1.7 meV, which is four spacings of the lower half of the modes. The modes have Bose–Einstein statistics, and the structure is frozen at every temperature. Anharmonicity, the long free paths of sound waves, any electrons' heat and a film's interfaces are left out.", "known_error": "It usually reads low, and it failed its check on films. For about 55 bulk oxide glasses at room temperature, it gave a median 0.8 of the measured value, and 0.65 to 1.1 for eight in ten. About a quarter of those were measured as diffusivities, which we multiplied by our own heat capacities. For 19 oxide and nitride films the median was 0.8 too, but that range was 0.5 to 1.6, and it predicted the changes between one laboratory's films no better than assuming none. In–Zn and In–Ga–Zn oxides read 0.45 to 0.75, and no oxide of Hf or Zr could be checked. Other temperatures are nearly unchecked, and the cold values can be much lower still, as Si₃N₄'s was at 100 K.", "at_300_k_w_per_m_k": 1.04, "along_x_y_and_z_at_300_k_w_per_m_k": [1.07, 1.07, 0.986], "by_temperature_w_per_m_k": {"100 K": 0.425, "150 K": 0.652, "200 K": 0.821, "250 K": 0.947, "300 K": 1.04, "400 K": 1.17, "500 K": 1.25, "600 K": 1.31}}, "dielectric_response": {"method": "Perturbation theory in r²SCAN+rVV10 by our DFT code, on a shifted 2×2×2 mesh, with the ions' part from the harmonic modes at Γ. One soft mode can dominate that part in a cell.", "known_error": "These weren't themselves checked against measurements. In 356 oxide cells both constants were a median 2% above those of a method in VASP, whose static constant erred by about 25% against measured oxides. That one was 1.6 to 1.8 times too high for five of nine films with much La or Zr, and only 0.4 to 0.6 of the four highest measured constants, those of Nb₂O₅, SrTa₂O₆, LaLuO₃ and a bismuth borate.", "electronic_dielectric_constant": 2.89, "static_dielectric_constant": 6.32, "mean_born_charges_e": {"B": 1.93, "N": -2.1, "O": -1.79, "Si": 3.28}}, "notes_on_the_results": {"caution": ["In this cell, as last relaxed in r²SCAN+rVV10 by our DFT code, boron has only two neighbours within 2 Å at 1 of 7 sites. The learned potential's fast quench often leaves such atoms, which a real glass needn't have. In r²SCAN+rVV10, cells with them typically have a harmonic mode at 1,800 to 2,100 cm⁻¹, which cells without them lack."]}, "run_times": ["r²SCAN+rVV10 relaxation, perturbation theory with a field and Allen–Feldman sums in our DFT code (101 atoms): 255 s on 16 vCPUs (AMD EPYC)."]}